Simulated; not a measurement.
{"material": "BaSnO₃/LaYO₃ on BaSnO₃(001)", "family": "junctions of perovskite oxides", "design": {"substrate": "BaSnO3", "face": "001", "first": "BaSnO3", "second": "LaYO3"}, "junction": "BaSnO₃/LaYO₃ on BaSnO₃(001)", "structure": "perovskite", "substrate": "BaSnO₃", "face": "(001)", "method": {"program": "dft", "version": "0.2.0 for most permittivities and relaxations of superlattices", "settings": "PAW at 520 eV. Each layer is relaxed in r²SCAN as a strained bulk crystal. Its band edges are those of a dielectric-dependent hybrid, which is PBE0 with its share of exact exchange set once to the inverse of the layer's electronic permittivity in r²SCAN. r²SCAN adds the shifts from a finer k-mesh and from spin–orbit coupling. The potentials at the atoms of an r²SCAN superlattice line up the two layers, whose middles are held while the interfaces relax, and the barriers are the mean of its two interfaces'."}, "check_against_measurements": {"summary": "The barrier for holes was compared with five measured junctions (Schafranek et al., 2011; Treske et al., 2015; Baniecki et al., 2017; Kim et al., 2019; Hoffmann et al., 2026), which are too few for a verdict. Two of the five are photoemission values that their authors think 0.3 and 0.4 eV too small, and two more junctions were left out since laboratories disagree. Its mean error was 0.58 eV in a value, more than the measured values' mean size of 0.34 eV, and 0.43 eV in a change between two junctions, which beats predicting no change (0.73 eV) only through one of the five. Two barriers calculated as 1.1 eV were measured as 0.16 and 0.30 eV, and one calculated as −0.54 eV as 0.15 eV. HSE06, which hadn't been chosen beforehand, did better on the same five, with 0.37 eV in a value and 0.16 eV in a change. The barrier for electrons did worse than predicting no change, with a mean error of 1.2 eV on six junctions, whose values were derived from valence offsets and gaps, or from tunnelling fits that their authors call underestimates (Kim et al., 2017 and 2019; Cho et al., 2021). Alloys and the gaps are unchecked.", "properties": {"barrier for holes": {"bar": "missed, with too few cases, an error in a change of 0.43 eV, against a bar of 0.35 and 0.73 for predicting no change, and an error in a value of 0.58 eV, against a bar of 0.17", "least_change_taken_as_resolved": "0.75 eV"}}, "failed": {"barrier for electrons": "an error in a change of 0.83 eV, against a bar of 0.13 and 0.27 for predicting no change"}}, "warnings": "An alloy is one small ordered cell, the interfaces are undoped, and the atoms don't vibrate. Whether a layer could be grown, or would relax its strain, separate or take another structure, is untested. Each bulk layer keeps a centre of inversion, so a ferroelectric is calculated unpolarised. The superlattice's free planes can polarise. In five junctions with a titanate, barring their moves in the plane changed the r²SCAN line-up by up to 0.05 eV. Relaxed in the DFT code's r²SCAN, eleven alloys' lattice constants lay from 0.1% below to 0.8% above the interpolated ones, so an alloy's strains can be out by that much. Two B cations in equal amounts are in rock-salt order, whose gap may be far from a random alloy's. The layers share an AO plane at one interface and a BO₂ plane at the other, and the barriers are the mean of the two. Those planes leave no charge even where the cations' valences differ, so any electron gas is left out.", "definitions": "The barrier for electrons is the second layer's conduction edge less the first's, and that for holes is the first's valence edge less the second's. Of the four methods, the last is the result, and the only one that the check against measurements speaks of. The substrate only sets the lattice in the plane. Strain is positive under tension, against a lattice that in an alloy is interpolated linearly between calculated ones.", "barriers_from_the_first_layer_into_the_second_eV": {"r²SCAN": {"electrons": 3.976, "holes": -0.502}, "HSE06": {"electrons": 4.342, "holes": -0.595}, "dielectric-dependent hybrid": {"electrons": 4.379, "holes": -0.555}, "that hybrid with spin–orbit coupling": {"electrons": 4.377, "holes": -0.557}}, "calculated_alignment": "staggered (type II)", "layers": [{"material": "BaSnO₃", "is_an_ordered_model_of_an_alloy": false, "strains_along_the_cell_vectors_in_the_plane_percent": [0.0, 0.0], "principal_strains_in_the_plane_percent": [0.0, 0.0], "strain_along_the_growth_percent": 0.01, "mean_bonds_A": {"Sn–O": 2.066}, "mean_B_O_B_angles_degrees": {"in the plane": 180.0, "across the plane": 180.0}, "electronic_permittivity_r2scan": 4.35, "share_of_exact_exchange": 0.23, "orbitals_of_the_edges_r2scan": {"valence": {"O 2p": 1.0}, "conduction": {"O 2s": 0.264, "Sn 5s": 0.685, "Ba 5s": 0.006, "Ba 6s": 0.045}}, "gap_eV": {"r²SCAN": 1.566, "HSE06": 2.514, "dielectric-dependent hybrid": 3.029, "that hybrid with spin–orbit coupling": 3.031}, "structure_before_relaxing_A": {"symbols": ["O", "O", "O", "O", "O", "O", "O", "O", "O", "O", "O", "O", "Sn", "Sn", "Sn", "Sn", "Ba", "Ba", "Ba", "Ba"], "cell": [[5.842, 0.0, 0.0], [0.0, 5.842, 0.0], [0.0, 0.0, 8.262]], "positions": [[1.31445, 1.60655, -0.206546], [4.23545, 1.31445, 0.206546], [1.60655, 4.52755, -0.206546], [4.52755, 4.23545, 0.206546], [0.292106, 0.0, 2.0655], [2.628894, 2.921, 2.0655], [1.31445, 1.60655, 4.337546], [4.23545, 1.31445, 3.924454], [1.60655, 4.52755, 4.337546], [4.52755, 4.23545, 3.924454], [-0.292106, 0.0, 6.1965], [3.213106, 2.921, 6.1965], [0.0, 0.0, 0.0], [2.921, 2.921, 0.0], [0.0, 0.0, 4.131], [2.921, 2.921, 4.131], [2.921, 0.0, 2.0655], [0.0, 2.921, 2.0655], [2.921, 0.0, 6.1965], [0.0, 2.921, 6.1965]]}, "structure_after_relaxing_A": {"symbols": ["O", "O", "O", "O", "O", "O", "O", "O", "O", "O", "O", "O", "Sn", "Sn", "Sn", "Sn", "Ba", "Ba", "Ba", "Ba"], "cell": [[5.842, 0.0, 0.0], [0.0, 5.842, 0.0], [0.0, 0.0, 8.262715]], "positions": [[1.460458, 1.460565, 8.26254], [4.381458, 1.460435, 0.000175], [1.460542, 4.381565, 8.26254], [4.381542, 4.381435, 0.000175], [0.000294, 3.1e-05, 2.065679], [2.920706, 2.921031, 2.065679], [1.460458, 1.460565, 4.131533], [4.381458, 1.460435, 4.131183], [1.460542, 4.381565, 4.131533], [4.381542, 4.381435, 4.131183], [5.841706, -3.1e-05, 6.197037], [2.921294, 2.920969, 6.197037], [0.0, 0.0, 0.0], [2.921, 2.921, 0.0], [0.0, 0.0, 4.131358], [2.921, 2.921, 4.131358], [2.921014, 0.000143, 2.065679], [-1.4e-05, 2.921143, 2.065679], [2.920986, -0.000143, 6.197037], [1.4e-05, 2.920857, 6.197037]]}}, {"material": "LaYO₃", "is_an_ordered_model_of_an_alloy": false, "strains_along_the_cell_vectors_in_the_plane_percent": [-2.63, -2.63], "principal_strains_in_the_plane_percent": [-2.63, -2.63], "strain_along_the_growth_percent": 3.25, "mean_bonds_A": {"Y–O": 2.248}, "mean_B_O_B_angles_degrees": {"in the plane": 138.9, "across the plane": 139.9}, "electronic_permittivity_r2scan": 4.25, "share_of_exact_exchange": 0.235, "orbitals_of_the_edges_r2scan": {"valence": {"O 2p": 0.927, "Y 4p": 0.009, "La 5p": 0.026, "La 5d": 0.019, "La 4f": 0.008}, "conduction": {"O 2p": 0.02, "Y 4d": 0.375, "La 5d": 0.115, "La 4f": 0.489}}, "gap_eV": {"r²SCAN": 5.04, "HSE06": 6.261, "dielectric-dependent hybrid": 6.853, "that hybrid with spin–orbit coupling": 6.851}, "structure_before_relaxing_A": {"symbols": ["O", "O", "O", "O", "O", "O", "O", "O", "O", "O", "O", "O", "Y", "Y", "Y", "Y", "La", "La", "La", "La"], "cell": [[5.842, 0.0, 0.0], [0.0, 5.842, 0.0], [0.0, 0.0, 8.622969]], "positions": [[1.31445, 1.60655, -0.215556], [4.23545, 1.31445, 0.215556], [1.60655, 4.52755, -0.215556], [4.52755, 4.23545, 0.215556], [0.292125, 0.0, 2.155742], [2.628875, 2.921, 2.155742], [1.31445, 1.60655, 4.527041], [4.23545, 1.31445, 4.095929], [1.60655, 4.52755, 4.527041], [4.52755, 4.23545, 4.095929], [-0.292125, 0.0, 6.467227], [3.213125, 2.921, 6.467227], [0.0, 0.0, 0.0], [2.921, 2.921, 0.0], [0.0, 0.0, 4.311485], [2.921, 2.921, 4.311485], [2.921, 0.0, 2.155742], [0.0, 2.921, 2.155742], [2.921, 0.0, 6.467227], [0.0, 2.921, 6.467227]]}, "structure_after_relaxing_A": {"symbols": ["O", "O", "O", "O", "O", "O", "O", "O", "O", "O", "O", "O", "Y", "Y", "Y", "Y", "La", "La", "La", "La"], "cell": [[5.842, 0.0, 0.0], [0.0, 5.842, 0.0], [0.0, 0.0, 8.761569]], "positions": [[1.152742, 1.769144, 8.120899], [4.073742, 1.151856, 0.640671], [1.768258, 4.690144, 8.120899], [4.689258, 4.072856, 0.640671], [0.737115, 0.307702, 2.190392], [2.183885, 3.228702, 2.190392], [1.152742, 1.769144, 5.021456], [4.073742, 1.151856, 3.740114], [1.768258, 4.690144, 5.021456], [4.689258, 4.072856, 3.740114], [5.104885, -0.307702, 6.571177], [3.658115, 2.613298, 6.571177], [0.0, 0.0, -0.0], [2.921, 2.921, -0.0], [-0.0, 0.0, 4.380785], [2.921, 2.921, 4.380785], [3.031369, -0.267573, 2.190392], [-0.110369, 2.653427, 2.190392], [2.810631, 0.267573, 6.571177], [0.110369, 3.188573, 6.571177]]}}], "superlattice": {"thicknesses_A": {"BaSnO₃": 22.7, "LaYO₃": 28.5}, "atoms_held": [1, 3, 6, 8, 11, 14, 17, 20, 23, 26, 29, 31, 34, 36, 39, 42, 45, 48, 51, 53, 56, 59, 63, 66, 70, 73, 76, 79, 82, 85, 89, 92, 95, 98, 102, 105, 108, 111, 115, 118], "structure_before_relaxing_A": {"symbols": ["O", "O", "O", "O", "O", "O", "O", "O", "O", "O", "O", "O", "O", "O", "O", "O", "O", "O", "O", "O", "O", "O", "O", "O", "O", "O", "O", "O", "O", "O", "O", "O", "O", "Sn", "Sn", "Sn", "Sn", "Sn", "Sn", "Sn", "Sn", "Sn", "Sn", "Sn", "Ba", "Ba", "Ba", "Ba", "Ba", "Ba", "Ba", "Ba", "Ba", "Ba", "Ba", "O", "O", "O", "O", "O", "O", "O", "O", "O", "O", "O", "O", "O", "O", "O", "O", "O", "O", "O", "O", "O", "O", "O", "O", "O", "O", "O", "O", "O", "O", "O", "O", "O", "O", "O", "O", "O", "O", "O", "Y", "Y", "Y", "Y", "Y", "Y", "Y", "Y", "Y", "Y", "Y", "Y", "Y", "La", "La", "La", "La", "La", "La", "La", "La", "La", "La", "La", "La", "La"], "cell": [[5.842, 0.0, 0.0], [0.0, 5.842, 0.0], [0.0, 0.0, 51.197565]], "positions": [[1.460458, 1.460565, 51.19739], [1.460458, 1.460565, 8.26254], [1.460458, 1.460565, 16.525255], [4.381458, 1.460435, 8.26289], [4.381458, 1.460435, 16.525605], [1.460542, 4.381565, 51.19739], [1.460542, 4.381565, 8.26254], [1.460542, 4.381565, 16.525255], [4.381542, 4.381435, 8.26289], [4.381542, 4.381435, 16.525605], [0.000294, 3.1e-05, 2.065679], [0.000294, 3.1e-05, 10.328394], [0.000294, 3.1e-05, 18.591109], [2.920706, 2.921031, 2.065679], [2.920706, 2.921031, 10.328394], [2.920706, 2.921031, 18.591109], [1.460458, 1.460565, 4.131533], [1.460458, 1.460565, 12.394248], [1.460458, 1.460565, 20.656963], [4.381458, 1.460435, 4.131183], [4.381458, 1.460435, 12.393898], [4.381458, 1.460435, 20.656613], [1.460542, 4.381565, 4.131533], [1.460542, 4.381565, 12.394248], [1.460542, 4.381565, 20.656963], [4.381542, 4.381435, 4.131183], [4.381542, 4.381435, 12.393898], [4.381542, 4.381435, 20.656613], [5.841706, 5.841969, 6.197037], [5.841706, 5.841969, 14.459752], [2.921294, 2.920969, 6.197037], [2.921294, 2.920969, 14.459752], [2.921294, 2.920969, 22.722467], [-0.0, 0.0, -0.0], [-0.0, 0.0, 8.262715], [-0.0, 0.0, 16.52543], [2.921, 2.921, 8.262715], [2.921, 2.921, 16.52543], [-0.0, 0.0, 4.131358], [-0.0, 0.0, 12.394073], [-0.0, 0.0, 20.656788], [2.921, 2.921, 4.131358], [2.921, 2.921, 12.394073], [2.921, 2.921, 20.656788], [2.921014, 0.000143, 2.065679], [2.921014, 0.000143, 10.328394], [2.921014, 0.000143, 18.591109], [5.841986, 2.921143, 2.065679], [5.841986, 2.921143, 10.328394], [5.841986, 2.921143, 18.591109], [2.920986, 5.841857, 6.197037], [2.920986, 5.841857, 14.459752], [1.4e-05, 2.920857, 6.197037], [1.4e-05, 2.920857, 14.459752], [1.4e-05, 2.920857, 22.722467], [1.152742, 1.769144, 24.272188], [1.152742, 1.769144, 33.033757], [1.152742, 1.769144, 41.795326], [4.073742, 1.151856, 25.553529], [4.073742, 1.151856, 34.315098], [4.073742, 1.151856, 43.076667], [4.073742, 1.151856, 0.640671], [1.768258, 4.690144, 24.272188], [1.768258, 4.690144, 33.033757], [1.768258, 4.690144, 41.795326], [4.689258, 4.072856, 25.553529], [4.689258, 4.072856, 34.315098], [4.689258, 4.072856, 43.076667], [4.689258, 4.072856, 0.640671], [0.737115, 0.307702, 27.10325], [0.737115, 0.307702, 35.864819], [0.737115, 0.307702, 44.626388], [2.183885, 3.228702, 27.10325], [2.183885, 3.228702, 35.864819], [2.183885, 3.228702, 44.626388], [1.152742, 1.769144, 29.934314], [1.152742, 1.769144, 38.695883], [1.152742, 1.769144, 47.457452], [4.073742, 1.151856, 28.652972], [4.073742, 1.151856, 37.414541], [4.073742, 1.151856, 46.17611], [1.768258, 4.690144, 29.934314], [1.768258, 4.690144, 38.695883], [1.768258, 4.690144, 47.457452], [4.689258, 4.072856, 28.652972], [4.689258, 4.072856, 37.414541], [4.689258, 4.072856, 46.17611], [5.104885, 5.534298, 22.722466], [5.104885, 5.534298, 31.484035], [5.104885, 5.534298, 40.245604], [5.104885, 5.534298, 49.007173], [3.658115, 2.613298, 31.484035], [3.658115, 2.613298, 40.245604], [3.658115, 2.613298, 49.007173], [-0.0, -0.0, 24.912858], [-0.0, -0.0, 33.674427], [-0.0, -0.0, 42.435996], [2.921, 2.921, 24.912858], [2.921, 2.921, 33.674427], [2.921, 2.921, 42.435996], [2.921, 2.921, -0.0], [-0.0, -0.0, 29.293643], [-0.0, -0.0, 38.055212], [-0.0, -0.0, 46.816781], [2.921, 2.921, 29.293643], [2.921, 2.921, 38.055212], [2.921, 2.921, 46.816781], [3.031369, 5.574427, 27.10325], [3.031369, 5.574427, 35.864819], [3.031369, 5.574427, 44.626388], [5.731631, 2.653427, 27.10325], [5.731631, 2.653427, 35.864819], [5.731631, 2.653427, 44.626388], [2.810631, 0.267573, 22.722466], [2.810631, 0.267573, 31.484035], [2.810631, 0.267573, 40.245604], [2.810631, 0.267573, 49.007173], [0.110369, 3.188573, 31.484035], [0.110369, 3.188573, 40.245604], [0.110369, 3.188573, 49.007173]]}, "structure_after_relaxing_A": {"symbols": ["O", "O", "O", "O", "O", "O", "O", "O", "O", "O", "O", "O", "O", "O", "O", "O", "O", "O", "O", "O", "O", "O", "O", "O", "O", "O", "O", "O", "O", "O", "O", "O", "O", "Sn", "Sn", "Sn", "Sn", "Sn", "Sn", "Sn", "Sn", "Sn", "Sn", "Sn", "Ba", "Ba", "Ba", "Ba", "Ba", "Ba", "Ba", "Ba", "Ba", "Ba", "Ba", "O", "O", "O", "O", "O", "O", "O", "O", "O", "O", "O", "O", "O", "O", "O", "O", "O", "O", "O", "O", "O", "O", "O", "O", "O", "O", "O", "O", "O", "O", "O", "O", "O", "O", "O", "O", "O", "O", "O", "Y", "Y", "Y", "Y", "Y", "Y", "Y", "Y", "Y", "Y", "Y", "Y", "Y", "La", "La", "La", "La", "La", "La", "La", "La", "La", "La", "La", "La", "La"], "cell": [[5.842, 0.0, 0.0], [0.0, 5.842, 0.0], [0.0, 0.0, 51.197565]], "positions": [[1.125651, 1.640499, 50.691932], [1.460458, 1.460565, 8.26254], [1.441133, 1.472441, 16.515273], [4.381458, 1.460435, 8.26289], [4.369448, 1.456511, 16.583603], [1.614291, 4.698999, 50.677906], [1.460542, 4.381565, 8.26254], [1.462567, 4.390717, 16.468133], [4.381542, 4.381435, 8.26289], [4.383459, 4.371676, 16.554082], [0.179117, 0.024594, 2.014821], [0.000294, 3.1e-05, 10.328394], [0.095937, -0.066499, 18.59665], [2.779032, 2.925583, 2.118041], [2.920706, 2.921031, 10.328394], [2.788252, 2.970305, 18.597395], [1.489878, 1.411375, 4.216983], [1.460458, 1.460565, 12.394248], [1.513113, 1.384838, 20.774773], [4.405766, 1.457974, 4.078958], [4.381458, 1.460435, 12.393898], [4.412565, 1.505386, 20.433254], [1.426177, 4.343762, 4.212079], [1.460542, 4.381565, 12.394248], [1.466443, 4.406065, 20.867149], [4.375157, 4.389466, 4.075756], [4.381542, 4.381435, 12.393898], [4.276185, 4.46666, 20.628311], [5.798486, 5.836432, 6.20248], [5.841706, 5.841969, 14.459752], [2.966446, 2.917925, 6.199654], [2.921294, 2.920969, 14.459752], [3.114267, 2.636632, 22.668574], [-0.073885, 0.004049, -0.12975], [0.0, 0.0, 8.262715], [0.001785, -0.003953, 16.525503], [2.921, 2.921, 8.262715], [2.904573, 2.925827, 16.525081], [0.017062, -0.013766, 4.118678], [0.0, 0.0, 12.394073], [-0.027972, 0.012531, 20.663832], [2.909689, 2.907584, 4.140194], [2.921, 2.921, 12.394073], [2.924662, 2.922374, 20.661858], [2.927691, -0.031512, 2.126659], [2.921014, 0.000143, 10.328394], [2.910229, 0.004859, 18.578788], [5.836661, 2.875873, 2.11624], [5.841986, 2.921143, 10.328394], [5.82855, 2.92709, 18.570867], [2.926666, 5.83396, 6.20171], [2.920986, 5.841857, 14.459752], [-0.002514, 2.913228, 6.200198], [1.4e-05, 2.920857, 14.459752], [0.003959, 2.980072, 22.73821], [0.931352, 1.982938, 24.798754], [1.152742, 1.769144, 33.033757], [1.155681, 1.772221, 41.795686], [4.009132, 1.0862, 25.280195], [4.073742, 1.151856, 34.315098], [4.092059, 1.182637, 43.093852], [4.084215, 1.070762, 0.076737], [1.967929, 4.874429, 24.285569], [1.768258, 4.690144, 33.033757], [1.761363, 4.693891, 41.794422], [4.669478, 4.098612, 25.501221], [4.689258, 4.072856, 34.315098], [4.664855, 4.105772, 43.100181], [4.77425, 4.093557, 0.066281], [0.744652, 0.248151, 27.117971], [0.737115, 0.307702, 35.864819], [0.754145, 0.329545, 44.625916], [2.222744, 3.272447, 27.119164], [2.183885, 3.228702, 35.864819], [2.160526, 3.249313, 44.616123], [1.198811, 1.754871, 29.936707], [1.152742, 1.769144, 38.695883], [1.145754, 1.777196, 47.508609], [4.124111, 1.199511, 28.556717], [4.073742, 1.151856, 37.414541], [4.085436, 1.167563, 46.179357], [1.752016, 4.666812, 29.968075], [1.768258, 4.690144, 38.695883], [1.786595, 4.711578, 47.487245], [4.682816, 4.116342, 28.608939], [4.689258, 4.072856, 37.414541], [4.686885, 4.082917, 46.209204], [5.44675, 5.904151, 22.676971], [5.101891, 5.53756, 31.482638], [5.104885, 5.534298, 40.245604], [5.212533, 5.631015, 48.992306], [3.678028, 2.610985, 31.481929], [3.658115, 2.613298, 40.245604], [3.568405, 2.66915, 48.936129], [0.097073, -0.011508, 24.961321], [0.0, 0.0, 33.674427], [0.003264, 0.009249, 42.434869], [2.855456, 2.91835, 24.960151], [2.921, 2.921, 33.674427], [2.914042, 2.93047, 42.433255], [2.956937, 2.948372, -0.083881], [0.011449, 0.007414, 29.28159], [0.0, 0.0, 38.055212], [0.036106, 0.011517, 46.801886], [2.957055, 2.938994, 29.286895], [2.921, 2.921, 38.055212], [2.876216, 2.928668, 46.790956], [3.088382, 5.591239, 27.02839], [3.031369, 5.574427, 35.864819], [3.048824, 5.586578, 44.629431], [5.785887, 2.664248, 27.041797], [5.731631, 2.653427, 35.864819], [5.704891, 2.66459, 44.631], [2.997966, 0.124267, 22.645922], [2.807098, 0.270178, 31.483333], [2.810631, 0.267573, 40.245604], [2.836381, 0.272468, 49.049267], [0.134444, 3.194172, 31.468538], [0.110369, 3.188573, 40.245604], [0.024486, 3.174299, 49.050804]]}}, "run_times": ["r²SCAN relaxation of a strained layer in the DFT code, 4 runs (20 atoms): 31 to 56 s each on 16 vCPUs (AMD EPYC, Intel Xeon).", "r²SCAN bands and permittivity of a strained layer in the DFT code, 2 runs (20 atoms): 57 to 76 s each on 16 vCPUs (AMD EPYC).", "r²SCAN, HSE06, dielectric-dependent hybrid and spin–orbit levels of a strained layer in the DFT code, 2 runs (20 atoms): 113 to 153 s each on 16 vCPUs (AMD EPYC).", "r²SCAN relaxation of the superlattice (120 atoms): 568 s on 16 vCPUs (Intel Xeon)."]}